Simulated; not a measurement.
{"formula": "KNiF3", "space_group": "Pm-3m", "property": "the elastic constants, and the bulk, shear and Young's moduli", "method": {"name": "small strains, starting from the crystal as relaxed in r²SCAN", "program": "VASP 6.6.1", "run_in": "r²SCAN", "as_run": ["VASP strained the relaxed crystal, in r²SCAN."], "in_general": "The cell is strained slightly along each independent direction, its atoms are relaxed, and the elastic constants are read from the stresses, in the ground state's own method and magnetic order. The moduli are Hill's means for a dense polycrystal at 0 K. They say how a perfect crystal gives at first, and nothing of when it yields or breaks. Our DFT code, VASP or ABINIT gives the forces and stresses, and our own scripts fit the constants to them. Outside our DFT code they also relax the atoms, and they correct VASP's stress for its cutoff."}, "notes": ["VASP strained the relaxed crystal, in r²SCAN."], "structure": {"cell": {"a": 3.997}, "sites": [["K", "1a", 0, 0, 0], ["Ni", "1b", 0.5, 0.5, 0.5], ["F", "3c", 0, 0.5, 0.5]], "relaxed_in": "r²SCAN", "starting_structure": "a measured one from the Crystallography Open Database"}, "values": {"bulk_modulus_in_GPa": 91, "shear_modulus_in_GPa": 48, "Young's_modulus_in_GPa": 122}, "notes_on_the_results": {"notes": ["Elastic constants in GPa (atoms relaxed under strains of about 1%): C₁₁ = 176, C₁₂ = 48.5, C₄₄ = 39.2.", "A polycrystal, by Hill's mean: bulk modulus 90.8 GPa, shear modulus 47.6 GPa, Young's modulus 122 GPa, Poisson's ratio 0.28."]}, "run_times": {"this_calculation": ["The learned potential PET-OMat, finite-difference Hessian to precondition DFT's relaxation, 3 runs (10 atoms): 1 s each on 4 vCPUs (AMD EPYC), summing to 3 s.", "VASP, r²SCAN relaxation in a fixed cell for the elastic constants, 3 runs (10 atoms, 5×5×5 k-mesh, spin-polarised, 1 step): 98 s to 4.0 min each on 16 vCPUs (Intel Xeon), summing to 8.5 min.", "Together these used 2.3 vCPU-hours."]}}